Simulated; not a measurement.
{"series": "Ions by the loss of X from Mg(SH)X, in the gas", "what_changes": "the ligand X", "about": "These values are gathered from the members' own records, and the series may have further members that aren't given here. A pair of members is compared in the methods that have both. The methods disagree on it if two put it in opposite orders, each by more than any stated margin, and it's otherwise too close to tell if one is within that margin. Signs are counted likewise. A percentage is null where the mean size is within the margin. Agreement between methods doesn't show that they're right.", "quantities": [{"quantity": "the threshold at 0 K of dissociative attachment, with the electron on what is lost, in eV", "methods_and_checks": ["A threshold is the least energy that an electron has to bring for the parts at rest, with no barrier or resonance calculated, and a negative one means that the step gives out energy. Single points in PySCF, in a triple-zeta basis with diffuse functions (quadruple zeta for CCSD(T)), on ωB97X-D3(BJ) structures, with a shared spin–orbit shift and, unless the value is vertical, zero-point energy. A member may never have been made. Each ion has the lowest form that any start reached. Other isomers weren't searched for, and may lie lower. Thresholds of attachment aren't checked against measurements."], "members": [{"member": "e⁻ + MgCp(SH) → Mg(SH) + Cp⁻ (X = Cp)", "ωB97M-V": 1.84, "PBE0-D3(BJ)": 1.72, "r²SCAN-D4": 1.74, "B2GP-PLYP-D3(BJ)": 1.74, "CCSD(T)": 1.86}, {"member": "e⁻ + MgCl(SH) → Mg(SH) + Cl⁻ (X = Cl)", "ωB97M-V": 1.25, "PBE0-D3(BJ)": 1.11, "r²SCAN-D4": 1.14, "B2GP-PLYP-D3(BJ)": 1.18, "CCSD(T)": 1.26}, {"member": "e⁻ + Mg(SH)2 → Mg(SH) + SH⁻ (X = SH, sulfanyl)", "ωB97M-V": 1.35, "PBE0-D3(BJ)": 1.25, "r²SCAN-D4": 1.24, "B2GP-PLYP-D3(BJ)": 1.3, "CCSD(T)": 1.33}], "agreement": {"margin": 0.05, "all methods": {"on_each_member's_sign": {"agree": 3, "disagree": 0}, "on_each_pair's_order": {"agree": 3, "disagree": 0}}, "PBE0-D3(BJ) against ωB97M-V": {"on_each_member's_sign": {"agree": 3, "disagree": 0}, "on_each_pair's_order": {"agree": 3, "disagree": 0}, "mean_difference": -0.12, "mean_absolute_difference_as_percent_of_the_mean_size": 8.1, "mean_absolute_difference_in_changes_between_members_as_percent_of_their_mean_size": 6.8}, "r²SCAN-D4 against ωB97M-V": {"on_each_member's_sign": {"agree": 3, "disagree": 0}, "on_each_pair's_order": {"agree": 3, "disagree": 0}, "mean_difference": -0.107, "mean_absolute_difference_as_percent_of_the_mean_size": 7.2, "mean_absolute_difference_in_changes_between_members_as_percent_of_their_mean_size": 1.7}, "B2GP-PLYP-D3(BJ) against ωB97M-V": {"on_each_member's_sign": {"agree": 3, "disagree": 0}, "on_each_pair's_order": {"agree": 3, "disagree": 0}, "mean_difference": -0.0733, "mean_absolute_difference_as_percent_of_the_mean_size": 5.0, "mean_absolute_difference_in_changes_between_members_as_percent_of_their_mean_size": 8.5}, "CCSD(T) against ωB97M-V": {"on_each_member's_sign": {"agree": 3, "disagree": 0}, "on_each_pair's_order": {"agree": 3, "disagree": 0}, "mean_difference": 0.00333, "mean_absolute_difference_as_percent_of_the_mean_size": 1.1, "mean_absolute_difference_in_changes_between_members_as_percent_of_their_mean_size": 6.8}}}, {"quantity": "the threshold at 0 K of dissociative ionisation, in eV", "methods_and_checks": ["A threshold is the least energy that an electron has to bring for the parts at rest, with no barrier or resonance calculated, and a negative one means that the step gives out energy. Single points in PySCF, in a triple-zeta basis with diffuse functions (quadruple zeta for CCSD(T)), on ωB97X-D3(BJ) structures, with a shared spin–orbit shift and, unless the value is vertical, zero-point energy. A member may never have been made. Each ion has the lowest form that any start reached. Other isomers weren't searched for, and may lie lower. The check that follows covers only the members that are marked as within it. On 16 measured thresholds of dissociative ionisation (of halomethanes, three hydrides and three carbonyls), ωB97M-V is off by a mean of 0.25 eV (2.1%), which passes the limit of 3% that was set beforehand, as do its trends."], "members": [{"member": "e⁻ + MgCp(SH) → Mg(SH)⁺ + Cp + 2 e⁻ (X = Cp)", "ωB97M-V": 10.8, "PBE0-D3(BJ)": 10.82, "r²SCAN-D4": 10.8, "B2GP-PLYP-D3(BJ)": 10.86, "CCSD(T)": 10.94}, {"member": "e⁻ + MgCl(SH) → Mg(SH)⁺ + Cl + 2 e⁻ (X = Cl)", "ωB97M-V": 12.02, "PBE0-D3(BJ)": 12.0, "r²SCAN-D4": 12.08, "B2GP-PLYP-D3(BJ)": 11.97, "CCSD(T)": 12.05}, {"member": "e⁻ + Mg(SH)2 → Mg(SH)⁺ + SH + 2 e⁻ (X = SH, sulfanyl)", "ωB97M-V": 10.81, "PBE0-D3(BJ)": 10.81, "r²SCAN-D4": 10.82, "B2GP-PLYP-D3(BJ)": 10.77, "CCSD(T)": 10.85}], "agreement": {"margin": 0.05, "all methods": {"on_each_member's_sign": {"agree": 3, "disagree": 0}, "on_each_pair's_order": {"agree": 2, "disagree": 0, "too_close_to_tell": 1}}, "PBE0-D3(BJ) against ωB97M-V": {"on_each_member's_sign": {"agree": 3, "disagree": 0}, "on_each_pair's_order": {"agree": 2, "disagree": 0, "too_close_to_tell": 1}, "mean_difference": 0.0, "mean_absolute_difference_as_percent_of_the_mean_size": 0.1, "mean_absolute_difference_in_changes_between_members_as_percent_of_their_mean_size": 3.3}, "r²SCAN-D4 against ωB97M-V": {"on_each_member's_sign": {"agree": 3, "disagree": 0}, "on_each_pair's_order": {"agree": 2, "disagree": 0, "too_close_to_tell": 1}, "mean_difference": 0.0233, "mean_absolute_difference_as_percent_of_the_mean_size": 0.2, "mean_absolute_difference_in_changes_between_members_as_percent_of_their_mean_size": 4.9}, "B2GP-PLYP-D3(BJ) against ωB97M-V": {"on_each_member's_sign": {"agree": 3, "disagree": 0}, "on_each_pair's_order": {"agree": 2, "disagree": 0, "too_close_to_tell": 1}, "mean_difference": -0.01, "mean_absolute_difference_as_percent_of_the_mean_size": 0.4, "mean_absolute_difference_in_changes_between_members_as_percent_of_their_mean_size": 9.0}, "CCSD(T) against ωB97M-V": {"on_each_member's_sign": {"agree": 3, "disagree": 0}, "on_each_pair's_order": {"agree": 2, "disagree": 0, "too_close_to_tell": 1}, "mean_difference": 0.07, "mean_absolute_difference_as_percent_of_the_mean_size": 0.6, "mean_absolute_difference_in_changes_between_members_as_percent_of_their_mean_size": 9.0}}}, {"quantity": "the threshold at 0 K of dissociative attachment, with the electron on what remains, in eV", "methods_and_checks": ["A threshold is the least energy that an electron has to bring for the parts at rest, with no barrier or resonance calculated, and a negative one means that the step gives out energy. Single points in PySCF, in a triple-zeta basis with diffuse functions (quadruple zeta for CCSD(T)), on ωB97X-D3(BJ) structures, with a shared spin–orbit shift and, unless the value is vertical, zero-point energy. A member may never have been made. Each ion has the lowest form that any start reached. Other isomers weren't searched for, and may lie lower. Thresholds of attachment aren't checked against measurements."], "members": [{"member": "e⁻ + MgCp(SH) → Mg(SH)⁻ + Cp (X = Cp)", "ωB97M-V": 2.15, "PBE0-D3(BJ)": 2.09, "r²SCAN-D4": 2.17, "B2GP-PLYP-D3(BJ)": 2.24, "CCSD(T)": 2.2}, {"member": "e⁻ + MgCl(SH) → Mg(SH)⁻ + Cl (X = Cl)", "ωB97M-V": 3.37, "PBE0-D3(BJ)": 3.27, "r²SCAN-D4": 3.46, "B2GP-PLYP-D3(BJ)": 3.35, "CCSD(T)": 3.31}, {"member": "e⁻ + Mg(SH)2 → Mg(SH)⁻ + SH (X = SH, sulfanyl)", "ωB97M-V": 2.15, "PBE0-D3(BJ)": 2.08, "r²SCAN-D4": 2.19, "B2GP-PLYP-D3(BJ)": 2.14, "CCSD(T)": 2.11}], "agreement": {"margin": 0.05, "all methods": {"on_each_member's_sign": {"agree": 3, "disagree": 0}, "on_each_pair's_order": {"agree": 2, "disagree": 0, "too_close_to_tell": 1}}, "PBE0-D3(BJ) against ωB97M-V": {"on_each_member's_sign": {"agree": 3, "disagree": 0}, "on_each_pair's_order": {"agree": 2, "disagree": 0, "too_close_to_tell": 1}, "mean_difference": -0.0767, "mean_absolute_difference_as_percent_of_the_mean_size": 3.0, "mean_absolute_difference_in_changes_between_members_as_percent_of_their_mean_size": 3.3}, "r²SCAN-D4 against ωB97M-V": {"on_each_member's_sign": {"agree": 3, "disagree": 0}, "on_each_pair's_order": {"agree": 2, "disagree": 0, "too_close_to_tell": 1}, "mean_difference": 0.05, "mean_absolute_difference_as_percent_of_the_mean_size": 2.0, "mean_absolute_difference_in_changes_between_members_as_percent_of_their_mean_size": 5.7}, "B2GP-PLYP-D3(BJ) against ωB97M-V": {"on_each_member's_sign": {"agree": 3, "disagree": 0}, "on_each_pair's_order": {"agree": 2, "disagree": 0, "too_close_to_tell": 1}, "mean_difference": 0.02, "mean_absolute_difference_as_percent_of_the_mean_size": 1.6, "mean_absolute_difference_in_changes_between_members_as_percent_of_their_mean_size": 9.0}, "CCSD(T) against ωB97M-V": {"on_each_member's_sign": {"agree": 3, "disagree": 0}, "on_each_pair's_order": {"agree": 2, "disagree": 0, "too_close_to_tell": 1}, "mean_difference": -0.0167, "mean_absolute_difference_as_percent_of_the_mean_size": 2.0, "mean_absolute_difference_in_changes_between_members_as_percent_of_their_mean_size": 9.0}}}]}